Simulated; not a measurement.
{"formula": "Y(BH4)3", "space_group": "Fm-3c", "property": "point defect", "of": {"defect": "Be on B's site"}, "method": {"name": "r²SCAN supercell at one k-point, searched from several starting structures in PBEsol, corrected for its size, and set against HSE06's band edges", "program": "VASP 6.6.1, with our DFT code for the band edges and the permittivity, and pydefect 0.10.1 for the correction", "known_error": "Twenty-four acceptors' levels were 0.26 eV from measured ones on average, and mostly too deep; formation energies were 0.5 eV off for Schottky and Frenkel pairs, nearly all in halides, and a like calculation of neutral oxygen vacancies was 0.8 eV off."}, "notes": ["Charges from +1 to −1 were calculated, in a supercell of 128 atoms whose images lie 11.0 Å apart. There, at one mean-value k-point, away from Γ, VASP relaxed ten defect structures with PBEsol, and then, with r²SCAN, the best at each charge that the defect held. A relaxation stops, often at its first step in the second functional, once it is predicted to gain under 4 meV more in the first or 8 meV in the second, and that gain is counted. One that runs out of steps may have up to 50 meV left. The size correction (after Kumagai and Oba) uses a static permittivity of 5.0.", "This Be has no valence electron left to give once the defect's charge is −1, so at +1 the further holes are on the host's atoms. Only the nearest neighbours are listed, so longer bonds may be left out. HSE06 often makes so wide a gap too narrow, by a few tenths of an eV or, in the widest, by over 2 eV, so levels may lie further from one edge or both than is given, and one just inside the true gap may be missed. The edges' error also passes into the formation energies of charged states, and of those with a shallow or localised carrier.", "The remaining notes are on the crystal's structure and ground state.", "The gap in r²SCAN is typically 20 to 30% too narrow, by our tests."], "caution": "Some of these results are doubtful; see the notes after them.", "structure": {"cell": {"a": 10.993}, "sites": [["Y", "8b", 0, 0, 0], ["B", "24c", 0.25, 0, 0], ["H", "96i", 0, 0.0927, 0.1886]], "relaxed_in": "r²SCAN", "starting_structure": "a calculated one from the Open Quantum Materials Database"}, "values": {"host_band_gap_eV": 5.89, "stable_charges": [1, -1], "transition_levels": [{"charges": "+1/-1", "above_valence_band_eV": 3.9, "below_conduction_band_eV": 1.99}], "formation_energy_with_fermi_level_at_valence_band_top_eV": {"+1": -1.74, "0": 2.9, "-1": 6.06}, "formation_energy_with_fermi_level_in_mid_gap_eV": 1.21, "growth_for_these_energies": {"chemical_potentials_from_elements_at_0_K_eV": {"Be": -0.04, "B": -0.26}, "in_equilibrium_with": ["solid YH₃ from the Materials Project", "solid YB₄ from the Materials Project", "solid YBe₁₃ from the Materials Project"]}}, "ground_state": {"method": "r²SCAN", "program": "our DFT code", "energy_above_hull_meV_per_atom": 0, "magnetic_order": "none"}, "notes_on_the_results": {"notes": ["Aligned by the mean electrostatic potential, HSE06's valence-band top lies 0.54 eV below r²SCAN's, and its conduction-band bottom 0.28 eV above r²SCAN's, whose gap is 5.07 eV with the supercell's settings. Unless it is said below, a deep level stays put while those edges move, so its depth changes by that edge's shift.", "The level (+1/−1) takes more than one electron at once (negative U), and there the charge 0 lies 0.74 eV higher.", "At a charge of −1, it has 4 H at 1.42 Å, where B had 4 H at 1.22 Å. At a charge of +1, it has 5 H at 1.36 to 1.64 Å, where B had 4 H at 1.22 Å, and lies 1.4 Å off the site, and one H atom has moved 3.4 Å off its site, and two H have formed a bond of 0.78 Å.", "By these energies the crystal can't form from H₂ at 1000 K and 1 bar (−0.71 eV for H), so the growth that needs the least of that gas is taken, whether or not it is the best.", "With the Fermi level less than 1.74 eV above the valence-band top its energy is below zero, so it would form until it had pushed the Fermi level back."]}, "run_times": {"this_property": ["Our DFT code, r²SCAN single point (32 atoms, 3×3×3 k-mesh): 4 s on 4 vCPUs (AMD EPYC).", "Our DFT code, HSE06 single point (32 atoms, 16 k-points): 14 s on 16 vCPUs (Intel Xeon).", "Our DFT code, r²SCAN single point with band energies (32 atoms, 4×4×4 k-mesh, bands at 4 k-points): 4 s on 4 vCPUs (AMD EPYC).", "Our DFT code, r²SCAN DFPT Γ-point phonons, permittivity and Born charges with their ground state (32 atoms, 3×3×3 k-mesh, further k-points of its own for the field's response): 15 s on 16 vCPUs (AMD EPYC).", "pydefect, finite-size charge corrections, 10 runs: 2 to 3 s each on 4 vCPUs (AMD EPYC), summing to 21 s.", "Its runs, timed or not, include those on the perfect crystal, and any on an element, but not those behind its hull of competing phases."]}}